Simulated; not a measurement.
{"formula": "Cs2WCl2F4", "space_group": "C2/m", "property": "Bader charges", "method": {"name": "r²SCAN+U+rVV10 (U = 3 eV on W), with Bader's analysis of the density", "program": "our DFT code", "known_error": "In our tests on over 100 crystals, our DFT code's and VASP's mean charges of an element differed by 0.01 e in the median, and by about 0.3 e at most, in perchlorates, where our DFT code's match a calculation with all the electrons."}, "notes": ["A Bader charge is not an oxidation state: in a salt it's usually smaller, and in an alloy it also counts how the atoms share the space.", "Our own script averages the atoms' charges, and gives any maximum of the density on a bond between two like atoms of a non-metal or metalloid to those atoms.", "The values leave out spin–orbit coupling.", "The remaining notes are on the crystal's structure and ground state.", "The magnetic orders were compared without spin–orbit coupling, which is strong on W, and can change which is lowest.", "r²SCAN+U+rVV10 can choose the wrong magnetic order, or give one to a crystal that really has none."], "caution": "The crystal's structure or ground state is in some doubt; see the notes after the results.", "values": {"mean_charges_e": {"Cs": 0.91, "W": 2.57, "Cl": -0.69, "F": -0.75}, "mean_basin_volumes_Å3": {"Cs": 34.8, "W": 11.8, "Cl": 29.8, "F": 16.6}}, "structure": {"cell": {"a": 11.971, "b": 6.62, "c": 5.246, "beta": 93.43}, "sites": [["Cs", "4i", 0.3573, 0, 0.3115], ["W", "2a", 0, 0, 0], ["Cl", "4i", 0.1758, 0, 0.788], ["F", "8j", 0.061, 0.2139, 0.2245]], "relaxed_in": "r²SCAN+U+rVV10 (U = 3 eV on W)", "starting_structure": "a calculated one from the Alexandria database"}, "ground_state": {"method": "r²SCAN+U+rVV10", "program": "our DFT code", "energy_above_hull_meV_per_atom": 4, "magnetic_order": "antiferromagnetic"}, "notes_on_the_results": {"notes": ["The remaining notes are on the crystal's structure and ground state.", "The gap in r²SCAN+U+rVV10 may be too narrow, but a U on Mo or W can also open a gap in a crystal that is really a metal."]}, "run_times": {"this_property": ["Our DFT code, r²SCAN+U+rVV10 single point with Bader charges (18 atoms, 96 k-points, spin-polarised): 52 s on 16 vCPUs (Intel Xeon)."]}}